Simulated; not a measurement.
{"material": "amorphous Ni₆₇Zr₃₃", "nominal_atomic_percent": {"Ni": 67.0, "Zr": 33.0}, "how_its_cells_were_made": "The learned potential PET-MAD-S 1.6 cooled 6 melts of about 100 atoms (starting temperature 1800 to 2000 K) at 14 to 16 K/ps, with its pressure corrected to DFT's, to 45% of their starting temperature, and then to 300 K in a few ps. VASP, in r²SCAN at one k-point, without spin, then relaxed each glass's atoms and volume at 0 K. So fast a quench leaves more disorder than a real glass has, and the composition may really crystallise or unmix.", "cell": "Number 4 of 6. One cell's values scatter about the glass's.", "atoms_in_the_cell": {"Ni": 67, "Zr": 33}, "structure": {"method": "A learned potential's quench, relaxed in r²SCAN by VASP.", "cubic_cell_side_angstrom": 11.237, "positions_angstrom": {"Ni": [[8.35, 4.13, 4.23], [2.49, 7.22, 10.71], [1.43, 8.0, 5.88], [0.04, 3.89, 7.75], [8.78, 7.04, 4.81], [10.81, 1.2, 4.26], [2.67, 1.99, 3.85], [0.05, 7.5, 4.03], [10.46, 3.36, 5.3], [7.77, 4.0, 8.79], [6.61, 2.91, 2.93], [0.79, 10.1, 9.76], [6.83, 1.39, 7.45], [9.82, 3.82, 9.98], [4.01, 4.27, 10.67], [10.37, 7.88, 6.4], [6.24, 5.17, 10.48], [2.68, 11.06, 2.34], [8.21, 7.59, 7.34], [9.83, 6.1, 0.78], [11.09, 3.92, 0.91], [8.65, 11.04, 7.01], [9.12, 11.09, 3.11], [6.85, 7.8, 3.47], [2.08, 0.48, 8.51], [6.52, 0.49, 3.62], [0.82, 6.65, 1.56], [7.03, 8.0, 9.62], [0.72, 9.97, 7.3], [2.06, 3.13, 0.17], [4.78, 7.4, 10.25], [4.01, 0.01, 4.33], [2.97, 1.57, 6.29], [4.25, 4.32, 6.6], [6.35, 7.48, 5.95], [10.82, 6.38, 8.19], [5.86, 9.48, 11.19], [7.85, 10.25, 10.4], [3.91, 4.47, 3.75], [9.65, 1.98, 0.55], [4.48, 8.2, 7.94], [1.65, 11.23, 4.66], [5.95, 2.85, 0.07], [5.88, 0.56, 9.99], [8.18, 5.98, 2.62], [4.4, 0.03, 0.72], [9.38, 2.52, 2.83], [5.63, 4.75, 1.72], [5.79, 11.16, 5.91], [11.15, 7.66, 10.55], [6.87, 3.68, 6.49], [4.9, 8.96, 5.04], [10.41, 0.23, 8.5], [1.97, 0.45, 0.08], [9.22, 2.47, 7.5], [4.48, 0.75, 7.99], [4.51, 7.06, 3.27], [3.71, 1.72, 10.23], [7.68, 9.66, 1.74], [1.78, 5.51, 7.4], [3.64, 5.81, 8.82], [8.9, 8.31, 0.02], [3.86, 8.46, 1.06], [1.79, 4.01, 2.47], [0.24, 10.37, 2.79], [0.12, 5.8, 5.73], [2.0, 6.12, 3.84]], "Zr": [[8.8, 6.18, 9.75], [2.58, 3.24, 8.4], [5.1, 2.35, 5.07], [6.25, 5.37, 4.45], [0.88, 5.24, 10.21], [9.0, 5.09, 6.6], [9.61, 8.22, 2.47], [1.84, 3.9, 5.25], [2.41, 8.73, 3.63], [3.22, 10.12, 6.56], [6.44, 9.93, 8.06], [7.63, 9.6, 4.96], [4.09, 2.4, 1.77], [8.3, 1.44, 9.59], [3.29, 5.8, 1.41], [10.61, 9.98, 5.17], [3.69, 10.06, 9.87], [1.73, 7.88, 8.45], [3.66, 6.71, 5.87], [9.74, 9.05, 8.73], [8.29, 1.65, 5.14], [0.31, 1.96, 9.98], [6.46, 7.13, 0.98], [8.14, 4.04, 0.91], [0.71, 1.68, 2.08], [1.38, 9.15, 0.82], [6.06, 6.06, 7.99], [7.18, 0.87, 1.2], [10.61, 5.03, 3.23], [0.39, 1.44, 6.67], [10.06, 10.75, 0.37], [5.48, 3.06, 8.75], [5.26, 9.76, 2.64]]}}, "density": {"method": "The volume that VASP's r²SCAN gave after the learned potential's quench.", "known_error": "Against 31 measured amorphous metals it was 3% high on average, and its root-mean-square error in a change was 9%.", "g_per_cm3": 8.13}, "resistivity": {"method": "Calculated by the Kubo–Greenwood formula, in r²SCAN without spin, by our plane-wave PAW DFT code, at 500 eV on a shifted 3×3×3 mesh. The formula's delta function is broadened to a half-width of 0.1 eV at 1/e of its height. The conductivity is averaged over the axes. The structure is VASP's relaxed one, with no thermal motion, so the temperature enters only by the Fermi function. Spin–orbit coupling, localisation beyond the cell, and a real sample's impurities, voids and surfaces are left out.", "known_error": "It narrowly missed our bar on 93 measured amorphous metals with under 40% of Mn, Fe and Co. It was about 10% low on average, and the root-mean-square error of the logarithm was 26% (32% among films), against 53% for one constant. By a split made afterwards, the 71 that are based on transition metals give 21% against 28%, with 83% of clearly different pairs in the right order, where our bar is 85%. All ten that measure over 300 µΩ cm came out at 0.4 to 0.7 of that. Only one of the 93 held nitrogen, and none was a boride or phosphide of an early transition metal.", "at_300_k_microohm_cm": 159.0, "at_other_broadenings_microohm_cm": {"0.05 eV": 164.0, "0.2 eV": 162.0, "0.4 eV": 164.0}, "notes_on_the_results": {"cautions": ["Among the checked alloys that were calculated at 100 to 200 µΩ cm, one constant did as well as this method (22%), so a small difference from another such alloy may not be real."]}}, "density_of_states": {"method": "Our sums over the same levels, in r²SCAN without spin, by our plane-wave PAW DFT code, each broadened by exp(−x²/s²) with s = 0.15 eV, and counting both spins.", "known_error": "It wasn't checked against measurements. A measured Sommerfeld coefficient is larger than the bare one, by the electrons' coupling to vibrations and spins.", "at_the_fermi_level_per_ev_and_atom": 0.72}, "run_times": ["r²SCAN ground state and Kubo–Greenwood sums in our DFT code (100 atoms): 274 s on 16 vCPUs (AMD EPYC)."]}